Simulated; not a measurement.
{"formula": "K3NpO4", "space_group": "P2/c", "property": "phonon spectrum", "method": {"name": "harmonic phonons by finite displacements in r²SCAN", "program": "The DFT code for the forces and phonopy 4.13 for the interpolation, with our own scripts for the force constants and sums", "known_error": "In our tests of r²SCAN on magnetic insulators, mostly with a U, the highest optical frequency at Γ, without any longitudinal shift, was typically 1% from the measured one and at worst 35% (17 crystals), and the entropy, which lacks the spins' part, up to 22% too low (4)."}, "notes": ["The force constants are from frozen waves at 8 distinct wavevectors, on a superlattice that is at least 12 Å across.", "The LO–TO splitting is from Born charges and ε∞ found by perturbation theory with PBEsol+U, on the crystal as relaxed in PBEsol+U, with a U of 4 eV on Np, so the longitudinal modes and the highest frequency are less sure than the rest.", "The sums over the modes are given whether or not the crystal survives to each temperature, and leave out anharmonicity, thermal expansion and the spins' part.", "An instability between the calculated wavevectors could be missed, as could a weak one to a uniform strain.", "The Debye temperature is that of a Debye spectrum with the same mean frequency, and can lie far from the usual one, which rests on the sound waves.", "The dispersion's lines are in the reciprocal axes of the conventional cell, and run from Γ up to the wave that doubles the primitive cell. A point with * is interpolated, which is least sure for the lowest branches, and can make a real mode imaginary. At ζ = 0 the longitudinal modes have their shift for that direction.", "Wavevectors q are in the reciprocal axes of the conventional cell.", "The vibrations are calculated without spin–orbit coupling, which can shift them with such heavy atoms.", "We haven't tested the vibrations of any compound of Np, Pu, Am or Cm against measurement.", "The remaining notes are on the crystal's structure and ground state.", "A partly filled 5f shell has several states in r²SCAN, and a calculation can end in one that is up to 0.1 eV per atom above the lowest, with another gap and another ranking of the magnetic orders.", "The ground state's moments on neptunium are the spins alone, without the orbital moments that spin–orbit coupling brings. The real moments on neptunium, and their order, may be quite different, or they may vanish.", "r²SCAN puts the filled 5f levels of neptunium too high and the empty ones too low, so the real gap may be much wider than r²SCAN's, as it was by 1.5 to 2 eV in our tests of three dioxides.", "With spin–orbit coupling a gap in r²SCAN is usually too narrow, so it needn't be nearer the real one than the gap without.", "r²SCAN can choose the wrong magnetic order, or give one to a crystal that really has none."], "caution": "The crystal's structure or ground state is in some doubt; see the notes after the results.", "values": {"has_imaginary_modes": false, "highest_frequency_cm-1": 626, "optical_frequencies_at_gamma_cm-1": [34, 50, 59, 72, 86, 89, 111, 116, 116, 126, 136, 144, 146, 147, 159, 162, 179, 190, 200, 200, 214, 217, 240, 246, 249, 253, 258, 269, 283, 288, 305, 311, 315, 325, 331, 350, 377, 378, 382, 440, 451, 461, 469, 582, 620], "frequencies_at_zone_boundary_cm-1": {"q = (0, 1/2, 0)": [22, 24, 40, 58, 67, 75, 82, 92, 94, 97, 117, 120, 130, 137, 139, 140, 143, 151, 166, 171, 194, 199, 200, 214, 216, 242, 251, 251, 254, 257, 271, 282, 287, 314, 316, 320, 331, 342, 354, 363, 375, 388, 452, 462, 462, 543, 610, 626], "q = (1/2, 0, 0)": [33, 47, 48, 53, 63, 72, 84, 98, 106, 110, 113, 113, 117, 133, 139, 140, 142, 154, 167, 178, 194, 198, 207, 209, 210, 233, 254, 257, 261, 261, 264, 278, 303, 305, 308, 322, 328, 339, 367, 380, 383, 403, 429, 432, 469, 572, 579, 615], "q = (1/2, 1/2, 1/2)": [43, 43, 62, 62, 72, 72, 85, 85, 106, 106, 120, 120, 128, 128, 136, 136, 144, 144, 159, 159, 190, 190, 214, 214, 247, 247, 252, 252, 264, 264, 280, 280, 311, 311, 328, 328, 333, 333, 362, 362, 393, 393, 465, 465, 486, 486, 594, 594], "q = (0, 0, 1/2)": [46, 46, 57, 57, 72, 72, 84, 84, 102, 102, 122, 122, 127, 127, 136, 136, 144, 144, 171, 171, 199, 199, 206, 206, 244, 244, 257, 257, 266, 266, 277, 277, 305, 305, 320, 320, 343, 343, 362, 362, 379, 379, 435, 435, 529, 529, 592, 592], "q = (1/2, 1/2, 0)": [47, 47, 61, 67, 80, 82, 83, 83, 95, 115, 116, 116, 127, 129, 132, 142, 143, 156, 164, 174, 182, 194, 194, 202, 218, 228, 257, 258, 260, 260, 267, 276, 306, 318, 318, 326, 339, 344, 345, 351, 381, 416, 433, 479, 502, 531, 579, 620], "q = (1/2, 0, 1/2)": [48, 48, 57, 57, 65, 65, 77, 77, 103, 103, 116, 116, 126, 126, 129, 129, 153, 153, 159, 159, 200, 200, 218, 218, 243, 243, 249, 249, 265, 265, 279, 279, 305, 305, 329, 329, 357, 357, 377, 377, 387, 387, 437, 437, 480, 480, 597, 597], "q = (0, 1/2, 1/2)": [51, 51, 55, 55, 76, 76, 95, 95, 100, 100, 109, 109, 133, 133, 144, 144, 147, 147, 172, 172, 190, 190, 202, 202, 237, 237, 257, 257, 267, 267, 281, 281, 314, 314, 321, 321, 346, 346, 348, 348, 407, 407, 453, 453, 501, 501, 596, 596]}, "dispersion_cm-1": {"(ζ, 0, 0)": {"ζ = 0": [0, 0, 0, 50, 50, 59, 73, 86, 93, 111, 116, 118, 126, 136, 144, 146, 147, 159, 162, 179, 200, 200, 209, 217, 223, 240, 246, 249, 253, 258, 283, 283, 288, 305, 311, 315, 325, 335, 359, 377, 378, 382, 440, 451, 461, 572, 582, 620], "ζ = 1/4*": [18, 32, 52, 53, 57, 62, 71, 96, 96, 109, 111, 120, 121, 135, 137, 143, 151, 157, 162, 177, 199, 199, 208, 213, 217, 235, 250, 254, 256, 261, 272, 282, 296, 304, 311, 318, 327, 338, 367, 372, 381, 390, 437, 442, 465, 572, 581, 618], "ζ = 1/2": [33, 47, 48, 53, 63, 72, 84, 98, 106, 110, 113, 113, 117, 133, 139, 140, 142, 154, 167, 178, 194, 198, 207, 209, 210, 233, 254, 257, 261, 261, 264, 278, 303, 305, 308, 322, 328, 339, 367, 380, 383, 403, 429, 432, 469, 572, 579, 615]}, "(0, ζ, 0)": {"ζ = 0": [0, 0, 0, 34, 50, 73, 85, 86, 89, 111, 116, 116, 126, 136, 144, 146, 147, 159, 162, 179, 190, 200, 211, 214, 217, 240, 246, 249, 253, 258, 269, 283, 288, 305, 315, 320, 330, 331, 350, 378, 382, 383, 440, 461, 469, 548, 609, 620], "ζ = 1/4*": [13, 26, 30, 46, 54, 80, 81, 88, 91, 96, 123, 124, 124, 133, 142, 144, 144, 155, 164, 174, 195, 196, 207, 214, 217, 241, 249, 250, 255, 256, 270, 283, 288, 312, 315, 319, 331, 336, 352, 371, 379, 385, 447, 461, 466, 545, 609, 623], "ζ = 1/2": [22, 24, 40, 58, 67, 75, 82, 92, 94, 97, 117, 120, 130, 137, 139, 140, 143, 151, 166, 171, 194, 199, 200, 214, 216, 242, 251, 251, 254, 257, 271, 282, 287, 314, 316, 320, 331, 342, 354, 363, 375, 388, 452, 462, 462, 543, 610, 626]}, "(0, 0, ζ)": {"ζ = 0": [0, 0, 0, 42, 50, 59, 73, 86, 90, 111, 116, 119, 126, 137, 144, 146, 147, 159, 166, 179, 200, 200, 209, 217, 240, 245, 249, 253, 258, 267, 283, 288, 305, 311, 315, 316, 325, 348, 361, 377, 378, 382, 440, 451, 461, 571, 582, 620], "ζ = 1/4*": [29, 31, 53, 53, 54, 63, 75, 90, 95, 110, 110, 121, 124, 136, 138, 143, 144, 156, 167, 178, 202, 203, 204, 210, 243, 245, 246, 254, 264, 267, 279, 285, 302, 308, 321, 322, 326, 354, 358, 368, 376, 383, 437, 443, 488, 556, 582, 614], "ζ = 1/2": [46, 46, 57, 57, 72, 72, 84, 84, 102, 102, 122, 122, 127, 127, 136, 136, 144, 144, 171, 171, 199, 199, 206, 206, 244, 244, 257, 257, 266, 266, 277, 277, 305, 305, 320, 320, 343, 343, 362, 362, 379, 379, 435, 435, 529, 529, 592, 592]}}, "density_of_states": {"bin_width_cm-1": 40, "percent_of_modes": [2, 11, 11, 14, 7, 6, 13, 8, 8, 6, 2, 4, 2, 1, 2, 2]}, "mean_frequency_cm-1": 240, "mean_frequency_by_element_cm-1": {"K": 137, "Np": 142, "O": 342}, "debye_temperature_of_the_mean_frequency_K": 460, "widest_gap_cm-1": 0, "zero_point_energy_meV_per_atom": 44.6, "vibrational_free_energy_meV_per_atom": {"50 K": 44, "100 K": 41, "200 K": 25, "298 K": 0, "600 K": -116, "1000 K": -329}, "vibrational_entropy_J_per_K_mol_atoms": {"50 K": 3.3, "100 K": 9.3, "200 K": 20.2, "298 K": 28.4, "600 K": 44.6, "1000 K": 57.0}, "isochoric_heat_capacity_J_per_K_mol_atoms": {"50 K": 5.7, "100 K": 12.1, "200 K": 19.1, "298 K": 21.8, "600 K": 24.0, "1000 K": 24.6}, "isochoric_specific_heat_at_298_K_J_per_g_K": 0.416, "mean_on_site_force_constant_N_per_m": {"K": 53, "Np": 479, "O": 124}, "rms_displacement_along_one_axis_at_298_K_Å": {"K": 0.154, "Np": 0.079, "O": 0.103}, "rms_displacement_along_one_axis_at_0_K_Å": {"K": 0.064, "Np": 0.029, "O": 0.061}, "rms_displacement_by_axis_at_298_K_Å": {"K": {"a": 0.141, "b": 0.152, "c": 0.154}, "Np": {"a": 0.085, "b": 0.08, "c": 0.072}, "O": {"a": 0.104, "b": 0.102, "c": 0.105}}}, "structure": {"cell": {"a": 6.563, "b": 7.388, "c": 6.251, "beta": 109.74}, "sites": [["K", "2e", 0, 0.1206, 0.25], ["K", "2e", 0, 0.63, 0.25], ["K", "2f", 0.5, 0.3846, 0.25], ["Np", "2f", 0.5, 0.8845, 0.25], ["O", "4g", 0.2933, 0.3099, 0.563], ["O", "4g", 0.317, 0.0873, 0.0139]], "relaxed_in": "r²SCAN", "starting_structure": "a calculated one from the Alexandria database"}, "ground_state": {"method": "r²SCAN", "program": "dft", "energy_above_hull_meV_per_atom": 0, "magnetic_order": "ferromagnetic", "kind_of_order_is_decided_in_this_method": false}, "notes_on_the_results": {"notes": ["The optical frequencies at Γ are without the shift of the longitudinal modes, which takes none above the highest.", "The zone's boundary is listed only where a wave doubles the cell. The softest mode there has 58% of its kinetic energy on Np, 28% on K and 14% on O. K moves furthest.", "The spectrum has no gap wider than 6 cm⁻¹.", "The forces are those of its calculated ferromagnetic order at 0 K.", "The remaining notes are on the crystal's structure and ground state.", "Learned potentials relaxed some other structures of this formula and put them higher, and DFT didn't calculate them, so one may still be lower.", "The magnetic order is undecided, since the lowest states are too close to rank with confidence."]}, "run_times": {"this_property": ["r²SCAN single point, 115 runs (spin-polarised): from 62 s (16 atoms, 128 k-points) to 12 min (32 atoms, 64 k-points) on 16 vCPUs, summing to 11 h.", "PBEsol+U single point, 4 runs (16 atoms, spin-polarised): from 16 s (20 k-points, light settings) to 36 s (36 k-points) on 4 vCPUs (Intel Xeon), summing to 1.7 min.", "PBEsol+U single point (16 atoms, 144 k-points, spin-polarised): 15 s on 16 vCPUs (AMD EPYC).", "PBEsol+U search for the lowest filling of the orbitals, 2 runs (16 atoms, 8 k-points, spin-polarised, light settings): 14 to 75 s each on 4 vCPUs (Intel Xeon).", "PBEsol+U relaxation (16 atoms, 36 k-points, spin-polarised, 7 steps): 49 s on 16 vCPUs (Intel Xeon).", "PBEsol+U single point with band energies, 2 runs (16 atoms, 144 k-points, spin-polarised): 27 s (bands at 19 k-points) and 46 s (bands at 86 k-points) on 16 vCPUs (Intel Xeon).", "PBEsol+U DFPT permittivity and Born charges with their ground state (16 atoms, 48 k-points, spin-polarised): 6.5 min on 16 vCPUs (Intel Xeon).", "phonopy, phonon spectrum and thermal properties from given force constants (16 atoms): 5 s on 4 vCPUs (AMD EPYC).", "phonopy, phonon density of states from given force constants (16 atoms): 3 s on 4 vCPUs (AMD EPYC).", "phonopy, phonon dispersion from given force constants (16 atoms): 2 s on 4 vCPUs (AMD EPYC).", "Together these used 173 vCPU-hours."]}}